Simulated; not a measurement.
{"formula": "LiYCuIn", "space_group": "F-43m", "property": "orbital make-up of the electronic states", "method": {"name": "r²SCAN, with Löwdin's projections of the states", "program": "our DFT code", "known_error": "In our tests on 61 crystals, our DFT code and VASP agreed within 0.05 eV on a centre and 1 point on a share nine times in ten, but another choice of orbitals often changes a share by 10 to 60% of itself, and typically moves a centre by 0.1 eV, or by 0.3 for an early metal's d and 0.7 for a metal's p."}, "notes": ["Our DFT code projects the states on free atoms' orbitals, made orthogonal by Löwdin's method, and our own script averages over energy, so counts and shares are approximate.", "A shell's centre is the mean energy of the middle 80% of its filled states, over all its element's atoms, and its marks are the means around their 10% and 90% points. Its count includes its share of the bonds, so a formally empty shell has one too.", "Energies are from the Fermi level, and states are counted down to −12 eV, or −17 for Y 4d, In 5s and In 5p. A shell may have gaps between its marks, so its centre is a mean and needn't be a level. Weight in a distant band can pull a mark far out, and the centre too.", "Densities of states are of both spins, and are converged to about 5%, except beside narrow peaks and in dips. Those at the Fermi level are averaged over about 0.1 eV, so beside a steep edge they take in its tail.", "The rest of the states lies in shells that aren't named, such as most elements' outer s, or in no orbital, as between the atoms. Most metals' empty p shells aren't projected on, so their neighbours' counts and shares take in part of that weight.", "The d shell of Y is wide enough to take in part of the neighbours' states, so its weight in the filled states and at the Fermi level can be too high.", "These states are calculated without spin–orbit coupling, which would split In 5p."], "values": {"filled_shells": {"Y 4d": {"electrons_per_atom": 2.4, "centre_eV": -1.91, "lower_mark_eV": -5.1, "upper_mark_eV": -0.4}, "Cu 3d": {"electrons_per_atom": 9.7, "centre_eV": -3.15, "lower_mark_eV": -3.5, "upper_mark_eV": -2.7}, "In 5s": {"electrons_per_atom": 1.2, "centre_eV": -5.95, "lower_mark_eV": -7.1, "upper_mark_eV": -2.8}, "In 5p": {"electrons_per_atom": 2.9, "centre_eV": -2.02, "lower_mark_eV": -4.1, "upper_mark_eV": -0.7}}, "states_at_the_fermi_level_per_eV_per_atom": 0.16, "mean_states_per_eV_per_atom_in_ranges_from_the_fermi_level": {"−1.5 to 0 eV": 0.53, "−0.3 to 0 eV": 0.18, "0 to 0.3 eV": 0.12, "0 to 1.5 eV": 0.27}, "shares_at_the_fermi_level_percent": {"Y 4d": 67, "In 5p": 15, "Cu 3d": 6, "the rest": 12}, "states_at_the_fermi_level_per_eV_per_atom_of_its_element": {"Y 4d": 0.43, "Cu 3d": 0.038, "In 5s": 0.002, "In 5p": 0.094}}, "structure": {"cell": {"a": 6.652}, "sites": [["Li", "4a", 0, 0, 0], ["Y", "4c", 0.25, 0.25, 0.25], ["Cu", "4b", 0.5, 0.5, 0.5], ["In", "4d", 0.75, 0.75, 0.75]], "relaxed_in": "r²SCAN", "starting_structure": "a calculated one from the Open Quantum Materials Database"}, "ground_state": {"method": "r²SCAN", "program": "our DFT code", "energy_above_hull_meV_per_atom": 0, "magnetic_order": "none"}, "notes_on_the_results": {"notes": ["Within 1.5 eV of the Fermi level the density of states, per eV and atom and averaged over about 0.1 eV, is highest (1.24) at −0.90 eV. It stays above half of that from −1.18 to −0.68 eV. Within 1.5 eV of the Fermi level it is lowest (0.12) at +0.10 eV."]}, "run_times": {"this_property": ["Our DFT code, r²SCAN single point with density of states (4 atoms, 9×9×9 k-mesh, 17×17×17 k-mesh for the density of states): 24 s on 4 vCPUs (Intel Xeon)."]}}